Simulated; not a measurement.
{"formula": "Rb4Ac3InO8", "space_group": "R-3m", "property": "refractive index and optical absorption", "method": {"name": "r²SCAN by independent particles, moved to HSE06's gap, without excitons, local fields, phonons or spin–orbit coupling", "program": "dft", "known_error": "In our tests on 54 crystals with direct gaps over 1.2 eV, it missed the refractive index measured below the gap by 3% on average, while Abbe numbers were about a quarter too high, and absorption near the edge was often only half the measured."}, "notes": ["The onsets share the error of HSE06's gap. In our tests on 31 oxides and halides of Zn, Cd, Ga, In, Ge, Sn or Sb, HSE06's gap was nearly always narrower than the measured one, by 0.55 eV on average.", "The remaining notes are on the crystal's structure and ground state.", "The gap of an oxide of Zn, Cd, In or tetravalent Sn in r²SCAN is often half the real one.", "With spin–orbit coupling a gap in r²SCAN is usually too narrow, so it needn't be nearer the real one than the gap without."], "structure": {"cell": {"a": 7.484, "c": 19.715}, "sites": [["Rb", "3a", 0, 0, 0], ["Rb", "9e", 0.5, 0, 0], ["In", "3b", 0, 0, 0.5], ["Ac", "9d", 0.5, 0, 0.5], ["O", "6c", 0, 0, 0.2297], ["O", "18h", 0.1551, 0.8449, 0.5614]], "relaxed_in": "r²SCAN", "starting_structure": "a calculated one from the Alexandria database"}, "values": {"refractive_index_at_long_wavelengths": 1.87, "electronic_permittivity": 3.51, "refractive_index_at_589_nm": 1.92, "refractive_index_at_589_nm_by_polarisation": {"across c": 1.95, "along c": 1.86}, "birefringence_at_long_wavelengths": 0.075, "birefringence_at_589_nm": 0.088, "abbe_number": 24, "onset_of_direct_absorption_at_1_per_μm_eV": 3.34, "onset_above_band_gap_eV": 0.44, "onset_of_direct_absorption_at_10_per_μm_eV": 4.7, "direct_absorption_at_589_nm_per_μm": 0, "efficiency_of_an_ideal_solar_cell_0.5_μm_thick_by_direct_absorption_percent": 3.1}, "ground_state": {"method": "r²SCAN", "program": "dft", "energy_above_hull_meV_per_atom": 79, "magnetic_order": "none"}, "notes_on_the_results": {"notes": ["Every transition is moved up by 0.86 eV, which makes the least direct gap 2.90 eV, as in HSE06. That is also its band gap. The calculated cell is nearly 4 copies of a smaller one, whose bands it folds together, so the least direct gap here may be an indirect gap of that smaller cell.", "The transition across r²SCAN's least direct gap, at Γ in this cell's folded zone, is weak: its Kane energy 2|p|²/m is 0.46 eV, as a mean over polarisations (0.69 across c and 0.00 along c). That is summed over the 2 transitions within about 0.03 eV of the lowest. The first transition at that point whose mean Kane energy is 1 eV or more lies 0.63 eV higher.", "Direct absorption that is under 1 per μm, but can still matter in a thick piece, begins at the least direct gap of 2.90 eV.", "Some polarisation reaches 1 per μm at 3.13 eV, and at 3.73 eV all of them do, a spread of 0.60 eV. By axis, it is first reached at 3.13 eV across c and 3.73 eV along c.", "Up to 10 eV, the mean ε₂, smoothed by 0.1 eV, has a peak of 3.8 at 8.5 eV.", "Sunlight (AM1.5G) offers 2.4 mA/cm² above the band gap of 2.90 eV, of which a film 500 nm thick on a mirror, with no reflection at its front, absorbs 1.3. With only the radiative loss of a perfect absorber with that gap, a film's efficiency would be 3.1%.", "Spin–orbit coupling, which is left out, narrows the band gap by 0.29 eV, and may move the onsets by as much. The Abbe number would be lower, with the edge so near to blue light."]}, "run_times": {"this_property": ["HSE06 single point with band energies (16 atoms, 3×3×3 k-mesh, bands at 3 k-points): 28 s on 32 vCPUs (Intel Xeon).", "r²SCAN single point with independent-particle optics, 2 runs (16 atoms, 4×4×4 k-mesh): 36 s (1 k-point for the optics, 62 empty bands) and 19 min (98 empty bands, k·p interpolation between the k-points) on 4 vCPUs (Intel Xeon).", "Together these used 94 vCPU-minutes."]}}